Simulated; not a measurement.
{"formula": "SrPb2(BO3)2", "space_group": "P-3", "property": "band gap", "method": {"name": "HSE06, without phonons or spin–orbit coupling, but for the values that name the coupling", "program": "dft", "known_error": "In our tests on crystals other than halides to which it gave 4 to 6 eV, HSE06 missed 14 measured band gaps by 0.4 eV on average, nearly always too narrow, and 28 edges of absorption by as much, either way."}, "notes": ["HSE06's band edges were sought on its k-mesh, at points where the ground state's bands lie at or near their edges, and where its own levels pointed to a narrower gap. So a place that symmetry doesn't fix is usually taken from those bands, and is only rough.", "The change that spin–orbit coupling makes to the gap is from HSE06 made self-consistent with it.", "Coordinates of k are in the reciprocal axes of the conventional cell."], "structure": {"cell": {"a": 5.104, "c": 8.218}, "sites": [["Sr", "1a", 0, 0, 0], ["Pb", "2d", "1/3", "2/3", 0.3413], ["B", "2d", "1/3", "2/3", 0.8045], ["O", "6g", 0.0572, 0.4035, 0.8064]], "relaxed_in": "r²SCAN+rVV10", "starting_structure": "a calculated one from the Alexandria database"}, "values": {"band_gap_eV": 4.35, "gap_type": "indirect", "valence_top_at": "near k = (0, 0.3, 0.46)", "conduction_bottom_at": "M", "least_direct_gap_eV": 4.52, "least_direct_gap_at": "L", "band_gap_with_spin_orbit_eV": 4.31, "least_direct_gap_with_spin_orbit_eV": 4.47}, "ground_state": {"method": "r²SCAN+rVV10", "program": "dft", "energy_above_hull_meV_per_atom": 38, "band_gap_eV": 3.54, "band_gap_with_spin_orbit_eV": 3.5, "magnetic_order": "none"}, "run_times": {"this_property": ["HSE06 single point with band energies, 2 runs (11 atoms): 11 s (32 k-points, bands at 1 k-point) and 13 s (36 k-points, bands at 3 k-points) on 16 vCPUs (AMD EPYC).", "HSE06+SOC single point with band energies (11 atoms, 32 k-points, bands at 1 k-point): 50 s on 16 vCPUs (AMD EPYC).", "Together these used 20 vCPU-minutes."]}}